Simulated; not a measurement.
{"material": "amorphous Si₂N₂O", "defect": "As in place of O", "method": "These results are calculated by density functional theory, in the hybrid HSE06 unless a key names another functional. The film is modelled by 6 periodic cells, with no surface, which were chosen from 32 for a low energy, a wide gap and few dangling bonds. First the learned potential PET-MAD-S 1.6 quenched 1 from the melt at about 60 K/ps, with springs to keep hot anions from pairing; learned NEP potentials quenched 5 from the melt at about 4 K/ps and a chosen density, with springs against gas molecules, and the learned PET-MAD-S 1.6 annealed those. r²SCAN then aged each by keeping whichever of over 100 local disturbances lowered it, and r²SCAN+rVV10 relaxed it to zero stress. Plain r²SCAN then relaxed its atoms once more. Each site is a random O atom of a cell. The film only relaxes about the defect, and isn't melted or annealed with it, so an impurity that was there during growth may be bonded otherwise. Our plane-wave PAW DFT code relaxed each charge at fixed volume and spin, first in r²SCAN (500 eV) from distorted starts and from the neighbouring charges' structures, and then in HSE06 (450 eV) from the best of those, at the k-point (¼, ¼, ¼), with Γ too for the band edges. Spin–orbit coupling and zero-point motion are left out. Charged cells have Kumagai and Oba's correction, and vertical levels that of Gake et al., both in our own code, with the film's dielectric constants from perturbation theory in r²SCAN, at Γ in one to three of its cells.", "known_error": "In our tests, mostly on vacancies, H and main-group guests in oxides and nitrides, a site's thermodynamic level in HSE06 moved by 0.05 eV in VASP at the same structures (root mean square), by 0.2 in a cell four times as large, and by 0.2 with 60% more starts, which moved a mean of six sites by 0.1. Most hardly moved, and a few by 1 eV or more. Those starts moved HSE06's vertical levels by 0.4 eV, and formation energies in both HSE06 and r²SCAN by 0.2, apart from two sites in Si₃N₄. Where we compared them, HSE06's gaps of such cells lay from about 1.5 eV under measured ones (SiO₂ and AlN) to about 1 over (Nb₂O₅), so whether a level near an edge is in a real film's gap isn't settled.", "check_against_measurements": "We found no measured level of an identified defect in an amorphous nitride. In HSE06, eleven vertical levels in amorphous oxides were 0.9 eV from measured absorption, photoemission and detrapping energies (root mean square), which misses our bar of 0.6, though an absorption also has the attraction that these leave out. The error in a change was 1.2 eV, against 2.1 for predicting none. HSE06's thermodynamic levels in two silicate glasses failed against redox potentials in melts: under 80% of pairs were in order, and changes were worse than predicting none. A melt compensates each charge and these cells don't, and the errors follow the defect's charge, by about 1 eV for each unit.", "definitions": "A level is the Fermi level at which two relaxed charges are equal in energy, whatever barrier lies between them. A vertical level keeps the atoms of its first charge, and has no attraction between electron and hole. Each method's edges are its own highest filled and lowest empty levels of the same cell with nothing added. They can be tail states, and they and the film's own traps can lie on the miscoordinated atoms that a fast quench leaves. U is the level at which a charge gains an electron less that at which it loses one. It is given only at sites where every carrier is on or beside the defect, so its mean needn't be the difference of the mean levels. A carrier counts as spread if under about half of it lies in a sphere of 15 atoms' volume. So small a cell can't hold a shallow, hydrogen-like state. A state with no unpaired electron is spin-restricted. Each method has its own state of each charge, which is the lowest that it found, except that one with a spread carrier has to be 0.7 eV lower to count, and one with a carrier trapped elsewhere 0.5 eV. Charges that weren't tried can be lower, as the film itself can trap further carriers. A bond is any contact within 0.45 Å of the covalent radii's sum that no third atom bridges at over 80°. Formation energies have the Fermi level at the method's own valence edge, and exchange atoms with black As and O₂ molecules. They leave out what the glass itself gained, where undoing the defect shows a gain.", "charges_tried": ["+1", "0", "−1"], "sites": 6, "levels": [{"charges": "+1/0", "above_valence_edge_in_hse06_ev": {"mean": 1.47, "standard_deviation": 0.59, "sites": 6}, "below_conduction_edge_in_hse06_ev": {"mean": 3.21, "standard_deviation": 0.35, "sites": 6}, "above_valence_edge_by_site_in_hse06_ev": [2.06, 1.77, 0.39, 1.79, 1.36, 1.46], "above_valence_edge_in_r2scan_ev": {"mean": 0.75, "standard_deviation": 0.55, "sites": 6}}, {"charges": "0/−1", "above_valence_edge_in_hse06_ev": {"mean": 2.16, "standard_deviation": 0.54, "sites": 6}, "below_conduction_edge_in_hse06_ev": {"mean": 2.52, "standard_deviation": 0.39, "sites": 6}, "above_valence_edge_by_site_in_hse06_ev": [2.81, 2.43, 1.68, 2.64, 1.95, 1.46], "above_valence_edge_in_r2scan_ev": {"mean": 1.56, "standard_deviation": 0.51, "sites": 6}}, {"charges": "+1/−1", "above_valence_edge_in_hse06_ev": {"mean": 1.82, "standard_deviation": 0.53, "sites": 6}, "below_conduction_edge_in_hse06_ev": {"mean": 2.87, "standard_deviation": 0.31, "sites": 6}, "above_valence_edge_by_site_in_hse06_ev": [2.44, 2.1, 1.03, 2.21, 1.66, 1.46], "above_valence_edge_in_r2scan_ev": {"mean": 1.16, "standard_deviation": 0.49, "sites": 6}}], "vertical_levels": [{"from_charge": "+1", "to_charge": "0", "above_valence_edge_in_hse06_ev": {"mean": 3.54, "standard_deviation": 0.59, "sites": 6}, "below_conduction_edge_in_hse06_ev": {"mean": 1.14, "standard_deviation": 0.47, "sites": 6}, "above_valence_edge_by_site_in_hse06_ev": [3.81, 3.85, 2.69, 4.22, 2.95, 3.75]}, {"from_charge": "0", "to_charge": "+1", "above_valence_edge_in_hse06_ev": {"mean": 0.19, "standard_deviation": 0.39, "sites": 5}, "below_conduction_edge_in_hse06_ev": {"mean": 4.59, "standard_deviation": 0.26, "sites": 5}, "above_valence_edge_by_site_in_hse06_ev": [0.79, 0.23, null, -0.17, 0.24, -0.14], "notes_on_hse06": ["At 1 of the 6 sites there is no value, as a carrier lay away from the defect, the orbital nearest the gap wasn't the defect's, the changed state wasn't found on it, or a calculation failed. The mean leaves such sites out.", "At 2 of the 6 sites it lies within the valence band."]}, {"from_charge": "0", "to_charge": "−1", "above_valence_edge_in_hse06_ev": {"mean": 3.14, "standard_deviation": 0.57, "sites": 6}, "below_conduction_edge_in_hse06_ev": {"mean": 1.54, "standard_deviation": 0.36, "sites": 6}, "above_valence_edge_by_site_in_hse06_ev": [3.87, 3.48, 2.43, 3.34, 3.25, 2.51]}, {"from_charge": "−1", "to_charge": "0", "above_valence_edge_in_hse06_ev": {"mean": 1.15, "standard_deviation": 0.65, "sites": 6}, "below_conduction_edge_in_hse06_ev": {"mean": 3.53, "standard_deviation": 0.57, "sites": 6}, "above_valence_edge_by_site_in_hse06_ev": [1.8, 1.31, 0.95, 1.94, 0.28, 0.63]}], "u_by_charge_in_hse06_ev": {"0": {"mean": 0.69, "standard_deviation": 0.42, "sites": 6}}, "states_in_hse06": [{"charge": "+1", "sites_by_where_its_carriers_lie": {"on or beside the defect": 6}, "sites_where_it_is_the_lowest_of_the_charges_tried_somewhere_in_the_gap": 6, "sites_by_unpaired_electrons": {"0": 6}, "sites_with_a_new_bond_between_anions": {"As–N": 4, "As–O": 2}, "bonds_of_the_added_As": {"Si": {"mean_number": 2.0, "mean_length_angstrom": 2.3}, "N": {"mean_number": 0.7, "mean_length_angstrom": 2.09}, "O": {"mean_number": 0.3, "mean_length_angstrom": 2.08}}, "formation_energy_in_r2scan_ev": {"mean": 6.13, "standard_deviation": 0.84, "sites": 6}}, {"charge": "0", "sites_by_where_its_carriers_lie": {"on or beside the defect": 6}, "sites_where_it_is_the_lowest_of_the_charges_tried_somewhere_in_the_gap": 5, "sites_by_unpaired_electrons": {"1": 6}, "sites_by_element_with_most_spin": {"As": 6}, "spin_on_the_added_As_where_the_state_has_unpaired_electrons": {"mean": 0.64, "standard_deviation": 0.1, "sites": 6}, "bonds_of_the_added_As": {"Si": {"mean_number": 2.5, "mean_length_angstrom": 2.33}}, "formation_energy_in_r2scan_ev": {"mean": 6.88, "standard_deviation": 0.71, "sites": 6}}, {"charge": "−1", "sites_where_it_is_the_lowest_of_the_charges_tried_somewhere_in_the_gap": 6, "sites_by_unpaired_electrons": {"0": 6}, "bonds_of_the_added_As": {"Si": {"mean_number": 2.8, "mean_length_angstrom": 2.32}}, "formation_energy_in_r2scan_ev": {"mean": 8.44, "standard_deviation": 1.01, "sites": 6}}], "film": {"cells": 6, "atoms_in_a_cell": {"N": 44, "O": 22, "Si": 44}, "atoms_of_all_its_cells_by_number_of_bonds_in_r2scan": {"N": {"2": 3, "3": 257, "4": 4}, "O": {"2": 128, "3": 4}, "Si": {"4": 259, "5": 5}}, "density_in_r2scan_rvv10_g_per_cm3": 2.84, "static_dielectric_constant_in_r2scan": 6.31, "electronic_dielectric_constant_in_r2scan": 3.33, "gap_in_hse06_ev": 4.68, "gap_in_r2scan_ev": 3.73, "cells_found_to_trap_one_hole_stably_with_nothing_added_in_hse06": "6 of 6", "level_of_that_hole_above_valence_edge_in_hse06_ev": {"mean": 0.44, "standard_deviation": 0.3, "sites": 6}, "cells_found_to_trap_one_electron_stably_with_nothing_added_in_hse06": "6 of 6", "level_of_that_electron_above_valence_edge_in_hse06_ev": {"mean": 3.75, "standard_deviation": 0.5, "sites": 6}}, "run_times": ["a batch of r²SCAN relaxations in our DFT code, 80 runs (110 atoms): 11 to 529 s each on 16 vCPUs (AMD EPYC).", "a batch of r²SCAN single points in our DFT code, 6 runs (110 atoms): 8 to 13 s each on 16 vCPUs (AMD EPYC).", "a batch of HSE06 relaxations in our DFT code, 33 runs (2 to 110 atoms): 22 to 409 s each on 16 vCPUs (AMD EPYC).", "a batch of HSE06 single points in our DFT code, 12 runs (110 atoms): 23 to 505 s each on 16 vCPUs (AMD EPYC)."]}